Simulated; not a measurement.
{"formula": "Rb2CuCl3", "space_group": "Pnma", "property": "band gap", "method": {"name": "HSE06, without phonons or spin–orbit coupling, but for the values that name the coupling", "program": "dft", "known_error": "In our tests on 80 compounds of Cu or Ag, HSE06 missed the measured gap by 0.35 eV on average, and was usually too narrow."}, "notes": ["The remaining notes are on the crystal's structure and ground state.", "r²SCAN binds monovalent Cu in halides too weakly against divalent Cu and the metal, by 0.3 to 0.5 eV for each Cu atom in our tests against measurement. So it makes the real CuCl, CuBr and CuI unstable, and halides with less Cu too stable."], "structure": {"cell": {"a": 12.412, "b": 4.136, "c": 12.903}, "sites": [["Rb", "4c", 0.0141, 0.25, 0.1727], ["Rb", "4c", 0.1718, 0.25, 0.5273], ["Cu", "4c", 0.2559, 0.25, 0.8088], ["Cl", "4c", 0.1401, 0.25, 0.9501], ["Cl", "4c", 0.274, 0.25, 0.2223], ["Cl", "4c", 0.4353, 0.25, 0.8607]], "relaxed_in": "r²SCAN+rVV10", "starting_structure": "a calculated one from the Materials Project"}, "values": {"band_gap_eV": 3.93, "gap_type": "direct", "valence_top_at": "Γ", "conduction_bottom_at": "Γ", "least_direct_gap_eV": 3.93, "band_gap_with_spin_orbit_eV": 3.89}, "ground_state": {"method": "r²SCAN+rVV10", "program": "dft", "energy_above_hull_meV_per_atom": 5, "band_gap_eV": 2.46, "magnetic_order": "none"}, "notes_on_the_results": {"notes": ["The gap with spin–orbit coupling is HSE06's, less the 0.04 eV that the coupling takes from the gap in r²SCAN on this structure."]}, "run_times": {"this_property": ["HSE06 single point with band energies (24 atoms, 12 k-points, bands at 4 k-points): 41 s on 32 vCPUs (AMD EPYC).", "r²SCAN single point (24 atoms, 20 k-points): 19 s on 4 vCPUs (AMD EPYC).", "r²SCAN single point (24 atoms, 81 k-points): 14 s on 16 vCPUs (AMD EPYC).", "r²SCAN single point with band energies (24 atoms, 20 k-points, bands at 54 k-points): 26 s on 16 vCPUs (AMD EPYC).", "r²SCAN single point with band energies (24 atoms, 20 k-points, bands at 4 k-points): 21 s on 4 vCPUs (AMD EPYC).", "r²SCAN+SOC single point with band energies (24 atoms, 20 k-points, with a search for the band edges over many further k-points): 31 s on 16 vCPUs (AMD EPYC).", "Together these used 43 vCPU-minutes.", "Of these, the runs added for a study of the band edges with spin–orbit coupling (methods run: r²SCAN, r²SCAN+SOC) used 22 vCPU-minutes.", "A calculation may also rest on runs that weren't added for it."]}}